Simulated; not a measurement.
{"formula": "Sc4SbTe3", "space_group": "Cmmm", "property": "plasma frequency and Fermi velocity", "method": {"name": "r²SCAN+rVV10", "program": "The DFT code and BoltzTraP2 26.3.1", "known_error": "In our tests on 28 metals, its plasma frequencies missed the measured ones by 13% in the median and were mostly too high, most of all in the magnets Fe and FeSn, at 1.7 and 2.6 times the measured."}, "notes": ["BoltzTraP2 interpolated the bands from 3372 irreducible k-points. The sums over the Fermi surface are at 300 K, without spin–orbit coupling. The plasma frequency is Drude's, unscreened. All electrons are taken to have one mean free path λ, which isn't calculated. Correlations that make electrons heavier are left out."], "values": {"plasma_frequency_eV": 3.87, "rms_fermi_velocity_1e5_m_per_s": 4.88, "resistivity_times_mean_free_path_1e-16_ohm_m2": 17.1, "lowest_plasma_frequency_eV": 3.67, "highest_plasma_frequency_eV": 4.06, "resistivity_times_mean_free_path_along_best_axis_1e-16_ohm_m2": 15.8, "resistivity_times_mean_free_path_along_worst_axis_1e-16_ohm_m2": 18.6}, "structure": {"cell": {"a": 8.308, "b": 11.735, "c": 4.137}, "sites": [["Sc", "4g", 0.2606, 0, 0], ["Sc", "4j", 0, 0.2563, 0.5], ["Sb", "2c", 0.5, 0, 0.5], ["Te", "2d", 0, 0, 0.5], ["Te", "4e", 0.25, 0.25, 0]], "relaxed_in": "r²SCAN+rVV10", "starting_structure": "a calculated one from the Alexandria database"}, "ground_state": {"method": "r²SCAN+rVV10", "program": "dft", "energy_above_hull_meV_per_atom": 49, "magnetic_order": "none"}, "notes_on_the_results": {"notes": ["The plasma frequency is 4.06 eV along c, 3.87 along b and 3.67 along a, with a root mean square of 3.87. On their own k-mesh, these sums have 0.61 states per eV and atom at the Fermi level.", "The resistivity times λ is 15.8 × 10⁻¹⁶ Ω m² along c, 17.2 along b and 18.6 along a, with a harmonic mean of 17.1."]}, "run_times": {"this_property": ["r²SCAN+rVV10 single point with band energies, 10 runs (8 atoms, 240 k-points): from 9 s (bands at 74 k-points) to 44 s (bands at 1,686 k-points) on 16 vCPUs (AMD EPYC), summing to 3.7 min.", "BoltzTraP2, band interpolation and Boltzmann transport, 4 runs (8 atoms, 6 bands): from 3 s (74 irreducible k-points) to 9 s (1,233 irreducible k-points) on 4 vCPUs (Intel Xeon), summing to 21 s.", "BoltzTraP2, band interpolation and Boltzmann transport (8 atoms, 6 bands, 3,372 irreducible k-points): 34 s on 32 vCPUs (Intel Xeon).", "Together these used 78 vCPU-minutes."]}}